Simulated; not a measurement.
{"formula": "SrWON2", "space_group": "P1", "property": "point defect", "of": {"defect": "O vacancy", "site": ["O", "1a", 0.4949, 0.0039, 0.036]}, "method": {"name": "DD-RSH-CAM supercell at one k-point, with the atoms held where r²SCAN left them after a search in PBEsol, and corrected for its size", "program": "VASP 6.6.1, with our DFT code for the band gap and the permittivities, and pydefect 0.10.1 for the correction", "known_error": "Seven anion vacancies' levels were 0.2 eV from measured ones on average."}, "caution": "Some of these results are doubtful; see the notes after them.", "values": {"host_band_gap_eV": 1.52, "stable_charges": [2, 0], "further_charges_may_be_stable": true, "transition_levels": [{"charges": "+2/0", "above_valence_band_eV": 1.24, "below_conduction_band_eV": 0.28}]}, "structure": {"cell": {"a": 5.613, "b": 5.664, "c": 9.802, "alpha": 74.53, "beta": 73.71, "gamma": 60.72}, "sites": [["Sr", "1a", 0, 0, 0], ["Sr", "1a", 0.2345, 0.2729, 0.2445], ["Sr", "1a", 0.4874, 0.5349, 0.4836], ["Sr", "1a", 0.7432, 0.7678, 0.7451], ["W", "1a", 0.1028, 0.1576, 0.6115], ["W", "1a", 0.386, 0.3946, 0.8575], ["W", "1a", 0.6352, 0.6164, 0.1075], ["W", "1a", 0.8409, 0.9211, 0.3731], ["O", "1a", 0.2469, 0.7507, 0.2658], ["O", "1a", 0.2693, 0.1867, 0.7797], ["O", "1a", 0.4949, 0.0039, 0.036], ["O", "1a", 0.773, 0.7159, 0.2675], ["N", "1a", 0.0091, 0.5044, 0.5214], ["N", "1a", 0.2609, 0.7146, 0.7431], ["N", "1a", 0.4762, 0.5272, 0.0013], ["N", "1a", 0.5114, 1.0057, 0.5053], ["N", "1a", 0.7396, 0.2472, 0.2466], ["N", "1a", 0.7596, 0.2258, 0.7665], ["N", "1a", 0.9836, 0.507, 1.0007], ["N", "1a", 0.9972, 0.029, 0.4967]], "relaxed_in": "r²SCAN", "starting_structure": "a calculated one from the Open Quantum Materials Database"}, "ground_state": {"method": "r²SCAN", "program": "our DFT code", "energy_above_hull_meV_per_atom": 0, "magnetic_order": "none"}, "notes_on_the_results": {"notes": ["Charges from +2 to 0 were calculated, in a supercell of 60 atoms whose images lie 9.7 Å apart. There, at one mean-value k-point, away from Γ, VASP relaxed nine defect structures with PBEsol, and then, with r²SCAN, the best at each charge that the defect held. A relaxation stops, often at its first step in the second functional, once it is predicted to gain under 4 meV more in the first or 8 meV in the second, and that gain is counted. One that runs out of steps may have up to 50 meV left. The size correction (after Kumagai and Oba) uses a static permittivity of 26 to 74 by axis. Of three sites it is on the one that is lowest at a charge of +2, by 0.07 and 0.30 eV in PBEsol. Its other charges were started only there, and on another site its levels may differ. Of the four sites that O has, only three were calculated.", "VASP then ran DD-RSH-CAM on three of the defect's structures and on the perfect cell, with the atoms held. Those are the states that were stable in r²SCAN or might become so, and the hybrid hasn't tested any other charge. The valence-band top is the perfect cell's highest level, moved by r²SCAN's step from its k-point to the true top, and the gap of 1.5 eV is DD-RSH-CAM's by our DFT code. These values leave out spin–orbit coupling, which narrows the ground state's gap by 0.02 eV. DD-RSH-CAM's share of exact exchange falls from 100% at short range to 12% at long range, which is the inverse of the crystal's electronic permittivity, and is half way between at 0.3 Å. Where a band edge is made of d levels whose shell isn't full, DD-RSH-CAM's gap can be far too wide: by 1 to 3 eV in the monoxides from MnO to NiO (Liu et al., 2020, J. Phys.: Condens. Matter 32, 015502). In our tests it is 0.7 eV too wide in TiO₂, whose shell is empty, and in LiCoO₂, whose cobalt has no moment, it is 6.5 eV where HSE06 gives 4.2.", "As the Fermi level rises through the gap, the defect's charge goes from +2 to 0. (+2/0) lies 1.24 eV above the valence-band top and 0.28 eV below the conduction-band bottom. It takes more than one electron at once (negative U), and there the charge +1 lies 0.21 eV higher. No negative state was found to be stable in the gap.", "Counting from the valence-band top, the study from r²SCAN's energies, in HSE06's gap of 1.4 eV, has (+2/0) at 1.18 eV. That puts (+2/0) 0.22 eV below HSE06's conduction-band bottom.", "At a charge of +2, its 2 nearest W (at first 1.93 to 2.35 Å away) move about 0.15 Å outwards. At a charge of 0, its 2 nearest W (at first 1.93 to 2.35 Å away) move about 0.15 Å outwards.", "At a charge of 0, DD-RSH-CAM leaves a force of 0.8 eV/Å, net of any in the perfect cell, on an atom, so that state might gain up to some tenths of an eV by relaxing.", "No run was made at a negative charge, since the search stops where PBEsol shows no level of the defect's own for more electrons, so such a state isn't ruled out.", "The remaining notes are on the crystal's structure and ground state.", "At its size, the gap in r²SCAN is typically 20 to 40% too narrow, by our tests, and can be under half the real one."]}, "run_times": {"this_property": ["Our DFT code, r²SCAN DFPT permittivity and Born charges with their ground state (20 atoms, 108 k-points, further k-points of its own for the field's response): 2.0 min on 16 vCPUs (AMD EPYC).", "Our DFT code, RPA@r²SCAN dielectric matrix at one q-point with its ground state (20 atoms, 4 k-points, 1,075 empty bands, 150 eV screening cutoff): 53 s on 16 vCPUs (AMD EPYC).", "Our DFT code, DD-RSH-CAM single point (20 atoms, 75 k-points): 3.1 min on 32 vCPUs (AMD EPYC).", "Our DFT code, DD-RSH-CAM's screened stand-in single point with band energies (20 atoms, 75 k-points, bands at 1 k-point): 3.3 min on 32 vCPUs (AMD EPYC).", "Our DFT code, r²SCAN single point (20 atoms, 32 k-points): 16 s on 4 vCPUs (AMD EPYC).", "Our DFT code, HSE06 single point with band energies (20 atoms, 75 k-points, bands at 1 k-point): 3.2 min on 32 vCPUs (AMD EPYC).", "Our DFT code, r²SCAN single point with band energies (20 atoms, 75 k-points, bands at 4 k-points): 12 s on 16 vCPUs (AMD EPYC).", "Our DFT code, r²SCAN DFPT Γ-point phonons, permittivity and Born charges with their ground state (20 atoms, 108 k-points, further k-points of its own for the field's response): 4.7 min on 16 vCPUs (AMD EPYC).", "pydefect, finite-size charge corrections, 10 runs: 2 to 3 s each on 4 vCPUs, summing to 21 s.", "Its runs, timed or not, include those on the perfect crystal, and the semilocal search for the defect's structures."]}}